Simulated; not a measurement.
{"formula": "LiAg2VO4", "space_group": "I-4", "property": "lattice thermal conductivity", "of": {"temperature_K": 300}, "method": {"name": "the phonons' Boltzmann equation by relaxation times, with three-phonon and isotope scattering, and wave-like tunnelling between branches, on forces from r²SCAN", "program": "The DFT code and phono3py 4.13, with our own scripts for the force constants", "known_error": "In our tests near 300 K, some in PBEsol, crystals that were too anharmonic for this method or had imaginary modes came out at 0.3 to 4 times the measured value."}, "notes": ["The crystal is taken as perfectly ordered, and any mixing of its elements on one kind of site, as in a solid solution, would usually lower the conductivity, and greatly if their masses differ widely.", "An element's sites are numbered in the order in which the structure lists them.", "Wavevectors q are in the reciprocal axes of the conventional cell.", "The remaining notes are on the crystal's structure and ground state.", "r²SCAN puts Cu's and Ag's filled d levels too high, so such a compound's gap is typically 0.8 to 1.5 eV too narrow, and can close."], "caution": "Some of these results are doubtful; see the notes after them.", "values": {"conductivity_W_per_m_K": null}, "structure": {"cell": {"a": 4.959, "c": 8.542}, "sites": [["Li", "2a", 0, 0, 0], ["Ag", "2b", 0, 0, 0.5], ["Ag", "2c", 0, 0.5, 0.25], ["V", "2d", 0, 0.5, 0.75], ["O", "8g", 0.1636, 0.268, 0.866]], "relaxed_in": "r²SCAN", "starting_structure": "a calculated one from the Alexandria database"}, "ground_state": {"method": "r²SCAN", "program": "dft", "energy_above_hull_meV_per_atom": 10, "magnetic_order": "none"}, "notes_on_the_results": {"notes": ["The conductivity isn't settled, since the fitted force constants give imaginary phonons, among them a long sound wave of 4i cm⁻¹ at q = (0, 0, 1/6) (in the Brillouin zone of I-4), moving the atoms mostly perpendicular to c, with 66% of its kinetic energy on Ag (33% on Ag1 and 32% on Ag2), 19% on O and 14% on V, which may be the fit's error or a real instability.", "With the imaginary modes simply left out, phono3py gives 0.94 W/(m K) at 300 K, as a mean over directions, with principal values from 0.67 to 1.1. That is by relaxation times and tunnelling, and without four-phonon scattering. It may be far off, and counts as no value. In our test in DFT, five real crystals with modes of up to 110i cm⁻¹ came out at 0.3 to 1.9 times their measured conductivities.", "A separate calculation of its harmonic spectrum, by frozen waves, found no imaginary mode at its own wavevectors."]}, "run_times": {"this_property": ["Drawing of randomly displaced supercells: 2 s on 4 vCPUs (Intel Xeon).", "r²SCAN single point, 158 runs: from 9 s (24 atoms, 16 k-points) to 45 s (40 atoms, 12 k-points) on 4 vCPUs (Intel Xeon), summing to 58 min.", "r²SCAN single point, 24 runs: from 5 s to 49 s (both of those: 40 atoms, 16 k-points) on 16 vCPUs, summing to 6.1 min.", "r²SCAN DFPT permittivity and Born charges with their ground state (8 atoms, 128 k-points, further k-points of its own for the field's response): 6 s on 16 vCPUs (AMD EPYC).", "phono3py, harmonic phonons, after a fit of force constants to given forces (8 atoms, 1,210 q-points): 53 s on 16 vCPUs (Intel Xeon).", "phono3py, phonon Boltzmann transport by relaxation times with three-phonon scattering, after a fit of force constants to given forces (8 atoms, 1,210 q-points): 2.2 min on 16 vCPUs (Intel Xeon).", "Together these used 6.4 vCPU-hours."]}}